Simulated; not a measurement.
{"material": "amorphous SiO₂/largely crystalline HfO₂ with an oxide layer of 50% Be and 50% Nb", "family": "dipole layers between amorphous silica and largely crystalline hafnia", "design": {"dopant": "Nb", "codopant": "Be", "share": 50}, "added_cations_1e14_per_cm2": {"Be": 3.63, "Nb": 3.63}, "method": "Learned potentials made this structure. NEP89 quenched the two films, and PET-MAD relaxed them, and then, with every mass set to 25 u, melted the middle of the stack at 5000 K, held it at 3200 K for 4.5 ps, cooled it to 1400 K in 9 ps and then to 100 K, and relaxed it. r²SCAN at 500 eV (PAW, Γ point, dipole correction) then relaxed it for up to 12 steps, towards 0.12 eV/Å. Atoms tagged 0 stayed where the potentials put them, and those tagged 2 moved as one body. The undoped stacks' and crystalline oxides' values were calculated beforehand in the DFT code, with the same PAW files. A threshold shift is the vacuum step of a blank, which is the same stack with a layer of HfO₂, less this stack's.", "check_against_measurements": "This method missed its check: for six elements, differences between mean shifts were 0.32 V off, where 0.25 was allowed and predicting no change gives 0.44. That supports a large change's direction, and not its size. The other quantities are unchecked. No measured shift was compared for Be. No measured shift was compared for Nb.", "limits": "There is no silicon channel, gate metal or fixed charge, and the layer was put at the interface by hand. The potentials have no explicit long-range electrostatics. PET-MAD's energies favour large dipoles more than r²SCAN's do, so it probably exaggerates differences between layers. The slab's free faces can set its gap. The melt's height is fixed by an assumed volume for each oxide, which the added thickness mostly repeats.", "note": "This is one small glass. Its step scatters from glass to glass by 0.6 to 1.2 V, depending on the layer, so only the mean of many is a prediction. A state's shares are as the DFT code divides it among the atoms, and another division would give other shares.", "zero_of_the_shifts": "The blank only adds HfO₂ to HfO₂, which should shift nothing, yet its vacuum step lies 0.26 ± 0.05 V from that of the stack with no layer, for an unknown cause. So the zero of these shifts is unsure by about that much, and those from the blank were mostly more negative than the measured ones. This layer's mean shift is negative from the blank and positive from the stack with no layer, so the calculation doesn't show which way it moves a threshold.", "threshold_shift_of_all_cells_V": {"mean": -0.103, "standard_error": 0.074, "cells": 126, "mean_from_the_stack_with_no_layer": 0.166}, "r2SCAN": {"vacuum_step_hafnia_less_silica_eV": -0.893, "slab_gap_eV": 2.632, "highest_filled_state_shares": {"O": 0.95, "Si": 0.0, "Hf": 0.05, "Be": 0.0, "Nb": 0.0}, "lowest_empty_state_shares": {"O": 0.3, "Si": 0.01, "Hf": 0.04, "Be": 0.0, "Nb": 0.65}, "threshold_shift_V": -0.767, "largest_force_left_eV_per_angstrom": 0.093, "dopants": {"Be": {"effective_coordination_number": 3.27, "oxygen_bond_angstrom": 1.576, "share_of_its_oxygens_on_Si": 0.38, "share_of_its_oxygens_on_Hf": 0.62}, "Nb": {"effective_coordination_number": 4.45, "oxygen_bond_angstrom": 1.903, "share_of_its_oxygens_on_Si": 0.29, "share_of_its_oxygens_on_Hf": 0.59}}, "Si_O_Si_bridges": 42, "oxygens_on_one_Si": 12, "O_O_bonds": 0}, "structure_from_the_learned_potentials": {"cell_angstrom": [10.5, 10.5, 29.0], "elements": "O O O O O O Si O O O O Si O Si O O O O O O Si Si O O O Si O O Si Si O O Si O O O Si Si O O O Si O Si O Si O O O O O Si Si Si O O Si Si O Si O Si O Si O O O Si O O O Si O Hf Hf O O Hf O Hf Hf O O Hf O O Hf O O O O O Hf Hf Hf O O O O O O Hf O Hf O O O Hf O Hf O Hf Hf Hf O O Hf O O O O O O Hf O O O O O O O O Hf O O O Hf Hf O O Hf Hf O O O Be O O O Be O O O O O Nb Nb Be Nb O O O Be O Nb O", "tags": "0111001010010010101010111001010000101100101101000110011100100100110111011222112211222222211111112221222212221112211111212111122211211221212221111111111111111111111111", "positions_angstrom": [[5.513, 0.102, 5.71], [9.734, 0.548, 9.923], [8.086, 3.013, 13.776], [6.482, 6.969, 10.309], [1.048, 9.253, 6.473], [4.401, 6.578, 8.598], [4.328, 3.243, 9.784], [0.268, 1.223, 5.669], [5.995, 0.938, 12.914], [9.171, 1.807, 7.655], [7.974, 6.078, 5.541], [5.353, 1.802, 14.102], [6.774, 4.021, 6.519], [9.333, 6.546, 8.282], [8.264, 0.351, 12.055], [2.059, 8.61, 8.787], [8.353, 8.839, 10.402], [5.366, 3.629, 8.6], [9.135, 6.513, 9.914], [2.837, 3.448, 9.16], [5.232, 7.611, 9.515], [8.251, 4.642, 6.319], [4.596, 4.285, 10.983], [8.013, 7.119, 12.437], [4.782, 3.204, 13.527], [6.03, 10.327, 8.724], [4.247, 4.987, 6.556], [7.206, 2.641, 11.302], [10.263, 1.562, 8.807], [2.6, 8.719, 10.294], [8.074, 7.434, 7.728], [4.642, 2.486, 6.301], [9.298, 1.867, 6.035], [9.106, 3.44, 5.597], [10.308, 9.454, 12.07], [2.879, 0.58, 6.209], [6.886, 1.077, 11.577], [7.83, 3.753, 12.345], [4.71, 0.629, 8.183], [7.489, 8.835, 5.614], [3.224, 0.831, 12.862], [4.408, 0.924, 6.593], [1.769, 7.676, 11.204], [2.954, 1.13, 11.349], [7.22, 0.104, 7.67], [5.012, 4.479, 12.522], [5.75, 8.758, 8.487], [9.016, 5.047, 7.708], [2.831, 7.26, 6.653], [1.774, 2.239, 11.258], [2.473, 10.274, 10.632], [1.318, 0.357, 6.589], [1.547, 7.996, 7.38], [1.537, 3.444, 10.196], [3.994, 5.657, 12.957], [1.315, 4.786, 11.132], [7.268, 7.373, 6.294], [4.265, 6.544, 6.976], [6.406, 0.31, 10.228], [5.257, 3.793, 6.988], [1.049, 0.831, 8.126], [7.318, 7.321, 13.98], [5.643, 7.14, 6.334], [7.098, 10.354, 6.058], [6.67, 10.273, 17.64], [4.165, 8.282, 10.526], [0.276, 7.023, 7.662], [9.222, 10.036, 11.024], [6.597, 4.811, 12.591], [0.203, 3.017, 9.387], [8.124, 0.929, 5.397], [7.997, 7.301, 10.811], [2.303, 2.08, 19.858], [0.435, 1.9, 23.173], [0.436, 7.155, 23.171], [5.688, 3.054, 23.594], [0.298, 8.294, 14.643], [4.304, 5.75, 19.396], [9.19, 8.305, 23.596], [9.187, 9.74, 22.067], [0.544, 0.818, 19.428], [7.812, 2.666, 18.94], [2.181, 8.303, 23.597], [7.435, 7.157, 23.176], [7.435, 0.651, 21.586], [3.935, 0.651, 21.584], [2.186, 4.489, 22.074], [5.686, 8.304, 23.603], [9.186, 5.863, 23.544], [1.089, 4.929, 17.368], [3.328, 1.862, 17.418], [2.14, 9.971, 19.864], [2.208, 6.423, 12.602], [2.165, 8.674, 18.113], [5.56, 8.518, 18.32], [4.366, 0.841, 14.995], [7.439, 3.377, 21.779], [3.936, 5.902, 21.589], [0.439, 5.894, 21.591], [5.745, 4.463, 19.988], [0.437, 3.368, 21.782], [3.935, 7.153, 23.175], [5.683, 0.613, 23.541], [2.185, 9.738, 22.066], [9.108, 1.924, 16.433], [0.436, 8.618, 21.773], [2.189, 5.861, 23.545], [5.687, 4.494, 22.07], [5.682, 7.254, 14.023], [7.325, 0.854, 19.392], [9.19, 0.058, 19.737], [5.685, 9.742, 22.072], [9.19, 4.492, 22.073], [7.52, 4.697, 18.939], [2.841, 7.989, 13.826], [5.047, 7.78, 16.471], [2.356, 3.425, 18.27], [5.655, 9.862, 19.976], [2.184, 3.05, 23.602], [0.786, 7.566, 18.9], [3.936, 3.376, 21.785], [7.318, 4.415, 16.852], [2.117, 4.839, 19.824], [3.81, 0.788, 19.552], [9.589, 4.579, 15.61], [9.185, 0.61, 23.54], [3.937, 8.625, 21.786], [0.435, 0.644, 21.588], [3.747, 7.673, 18.957], [0.795, 10.227, 17.652], [7.435, 5.903, 21.592], [0.585, 2.254, 17.998], [5.128, 1.03, 16.946], [9.186, 3.052, 23.599], [5.684, 5.862, 23.544], [0.713, 5.383, 13.493], [7.436, 1.907, 23.169], [0.199, 5.748, 19.123], [7.435, 8.625, 21.785], [2.184, 0.608, 23.538], [3.935, 1.903, 23.17], [0.619, 1.13, 16.195], [7.836, 8.877, 14.232], [4.019, 9.986, 17.859], [2.769, 5.609, 15.245], [8.515, 5.73, 16.387], [6.158, 6.672, 18.818], [9.007, 5.946, 17.892], [6.301, 2.114, 15.466], [3.03, 0.47, 14.274], [2.496, 8.057, 16.237], [9.887, 0.486, 14.676], [4.25, 1.808, 10.575], [9.234, 4.656, 20.007], [1.393, 2.943, 15.383], [4.036, 7.108, 15.102], [8.103, 3.164, 15.672], [0.074, 4.754, 12.143], [1.015, 4.711, 15.438], [3.89, 4.643, 17.87], [1.904, 10.405, 15.116], [5.418, 1.741, 18.847], [1.802, 8.779, 14.994], [7.946, 6.454, 15.143], [9.605, 9.41, 13.865], [9.187, 4.367, 11.853]]}, "structure_after_r2SCAN": {"cell_angstrom": [10.5, 10.5, 29.0], "elements": "O O O O O O Si O O O O Si O Si O O O O O O Si Si O O O Si O O Si Si O O Si O O O Si Si O O O Si O Si O Si O O O O O Si Si Si O O Si Si O Si O Si O Si O O O Si O O O Si O Hf Hf O O Hf O Hf Hf O O Hf O O Hf O O O O O Hf Hf Hf O O O O O O Hf O Hf O O O Hf O Hf O Hf Hf Hf O O Hf O O O O O O Hf O O O O O O O O Hf O O O Hf Hf O O Hf Hf O O O Be O O O Be O O O O O Nb Nb Be Nb O O O Be O Nb O", "tags": "0111001010010010101010111001010000101100101101000110011100100100110111011222112211222222211111112221222212221112211111212111122211211221212221111111111111111111111111", "positions_angstrom": [[5.513, 0.102, 5.71], [9.707, 0.561, 9.913], [8.209, 2.996, 13.71], [6.486, 6.96, 10.31], [1.048, 9.253, 6.473], [4.401, 6.578, 8.598], [4.327, 3.233, 9.775], [0.268, 1.223, 5.669], [6.036, 0.989, 12.874], [9.171, 1.807, 7.655], [7.974, 6.078, 5.541], [5.44, 1.846, 14.087], [6.774, 4.021, 6.519], [9.333, 6.546, 8.282], [8.279, 0.27, 12.05], [2.059, 8.61, 8.787], [8.337, 8.832, 10.322], [5.366, 3.629, 8.6], [9.148, 6.506, 9.906], [2.837, 3.448, 9.16], [5.238, 7.61, 9.515], [8.251, 4.642, 6.319], [4.636, 4.26, 10.971], [8.098, 7.153, 12.404], [4.868, 3.257, 13.538], [6.03, 10.327, 8.724], [4.247, 4.987, 6.556], [7.336, 2.604, 11.243], [10.263, 1.562, 8.807], [2.604, 8.711, 10.296], [8.074, 7.434, 7.728], [4.642, 2.486, 6.301], [9.298, 1.867, 6.035], [9.106, 3.44, 5.597], [10.341, 9.381, 11.956], [2.879, 0.58, 6.209], [6.947, 1.064, 11.553], [7.936, 3.734, 12.28], [4.71, 0.629, 8.183], [7.489, 8.835, 5.614], [3.263, 0.859, 12.85], [4.408, 0.924, 6.593], [1.796, 7.645, 11.199], [2.964, 1.127, 11.339], [7.22, 0.104, 7.67], [5.105, 4.49, 12.485], [5.75, 8.758, 8.487], [9.016, 5.047, 7.708], [2.831, 7.26, 6.653], [1.775, 2.228, 11.245], [2.475, 10.262, 10.644], [1.318, 0.357, 6.589], [1.547, 7.996, 7.38], [1.544, 3.436, 10.186], [4.11, 5.694, 12.902], [1.374, 4.789, 11.096], [7.268, 7.373, 6.294], [4.265, 6.544, 6.976], [6.412, 0.305, 10.223], [5.257, 3.793, 6.988], [1.049, 0.831, 8.126], [7.444, 7.305, 13.963], [5.643, 7.14, 6.334], [7.098, 10.354, 6.058], [6.876, 10.21, 17.541], [4.174, 8.283, 10.525], [0.276, 7.023, 7.662], [9.223, 9.996, 10.975], [6.697, 4.788, 12.508], [0.206, 3.015, 9.381], [8.124, 0.929, 5.397], [8.009, 7.302, 10.783], [2.467, 2.048, 19.795], [0.63, 1.863, 23.076], [0.631, 7.118, 23.074], [5.883, 3.016, 23.497], [0.465, 8.257, 14.536], [4.483, 5.704, 19.302], [9.384, 8.268, 23.498], [9.382, 9.703, 21.97], [0.723, 0.773, 19.346], [8.033, 2.606, 18.877], [2.376, 8.266, 23.5], [7.63, 7.119, 23.079], [7.63, 0.614, 21.489], [4.13, 0.614, 21.487], [2.381, 4.452, 21.977], [5.881, 8.267, 23.506], [9.381, 5.825, 23.447], [1.239, 4.866, 17.285], [3.56, 1.813, 17.449], [2.342, 9.938, 19.764], [2.296, 6.423, 12.601], [2.363, 8.648, 18.033], [5.756, 8.463, 18.25], [4.464, 0.88, 14.97], [7.634, 3.34, 21.682], [4.131, 5.865, 21.492], [0.634, 5.856, 21.494], [5.924, 4.412, 19.885], [0.632, 3.331, 21.685], [4.13, 7.116, 23.078], [5.878, 0.576, 23.444], [2.38, 9.701, 21.969], [9.226, 1.812, 16.368], [0.631, 8.58, 21.676], [2.384, 5.823, 23.448], [5.882, 4.456, 21.973], [5.814, 7.248, 13.964], [7.534, 0.791, 19.312], [9.39, -0.028, 19.658], [5.88, 9.704, 21.974], [9.384, 4.454, 21.976], [7.715, 4.641, 18.881], [2.997, 7.998, 13.755], [5.204, 7.68, 16.413], [2.524, 3.377, 18.204], [5.855, 9.803, 19.882], [2.379, 3.013, 23.505], [0.991, 7.525, 18.8], [4.131, 3.339, 21.688], [7.488, 4.349, 16.792], [2.297, 4.799, 19.733], [3.988, 0.77, 19.455], [9.744, 4.488, 15.546], [9.38, 0.573, 23.442], [4.132, 8.587, 21.689], [0.63, 0.607, 21.49], [3.935, 7.631, 18.877], [0.962, 10.185, 17.579], [7.63, 5.866, 21.494], [0.754, 2.21, 17.907], [5.342, 0.968, 16.892], [9.381, 3.015, 23.502], [5.879, 5.825, 23.447], [0.813, 5.343, 13.462], [7.631, 1.87, 23.072], [0.386, 5.716, 19.042], [7.63, 8.588, 21.688], [2.379, 0.571, 23.441], [4.13, 1.866, 23.073], [0.742, 1.078, 16.123], [7.992, 8.834, 14.295], [4.22, 9.933, 17.762], [2.881, 5.572, 15.146], [8.657, 5.655, 16.316], [6.347, 6.622, 18.734], [9.188, 5.901, 17.797], [6.439, 2.116, 15.41], [3.152, 0.466, 14.257], [2.676, 8.023, 16.148], [10.072, 0.453, 14.534], [4.25, 1.795, 10.549], [9.438, 4.609, 19.914], [1.588, 2.864, 15.322], [4.17, 7.076, 15.037], [8.265, 3.103, 15.608], [0.16, 4.767, 12.117], [1.173, 4.63, 15.379], [4.042, 4.612, 17.771], [2.053, 10.355, 15.087], [5.653, 1.663, 18.783], [1.964, 8.75, 14.91], [8.073, 6.354, 15.06], [9.736, 9.359, 13.787], [9.279, 4.383, 11.799]]}, "run_times": ["melt and quench of 2 cells with the learned potential PET-MAD, 64 runs (166 atoms): 3,505 to 8,430 s each on 4 vCPUs (AMD EPYC).", "r²SCAN relaxation, 128 runs (166 atoms): 115 to 928 s each on 16 vCPUs (AMD EPYC, Intel Xeon).", "HSE06 single point, 4 runs (166 atoms): 408 to 660 s each on 16 vCPUs (AMD EPYC, Intel Xeon)."]}